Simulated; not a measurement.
{"formula": "ScAu2In", "space_group": "P4/mmm", "property": "Bader charges", "method": {"name": "r²SCAN, with Bader's analysis of the density", "program": "our DFT code", "known_error": "In our tests on over 100 crystals, our DFT code's and VASP's mean charges of an element differed by 0.01 e in the median, and by about 0.3 e at most, in perchlorates, where our DFT code's match a calculation with all the electrons."}, "notes": ["A Bader charge is not an oxidation state: in a salt it's usually smaller, and in an alloy it also counts how the atoms share the space.", "Our own script averages the atoms' charges, and gives any maximum of the density on a bond between two like atoms of a non-metal or metalloid to those atoms.", "Electrons between the atoms, as in an electride, count as an atom's unless the density has a maximum there.", "The values leave out spin–orbit coupling."], "caution": "The crystal's structure or ground state is in some doubt; see the notes after the results.", "values": {"mean_charges_e": {"Sc": 1.67, "Au": -1.07, "In": 0.47}, "mean_basin_volumes_Å3": {"Sc": 10.5, "Au": 24.5, "In": 19.4}}, "structure": {"cell": {"a": 3.481, "c": 6.517}, "sites": [["Sc", "1a", 0, 0, 0], ["Au", "2h", 0.5, 0.5, 0.2279], ["In", "1b", 0, 0, 0.5]], "relaxed_in": "r²SCAN", "starting_structure": "a calculated one from the Open Quantum Materials Database"}, "ground_state": {"method": "r²SCAN", "program": "our DFT code", "energy_above_hull_meV_per_atom": 85, "magnetic_order": "none"}, "notes_on_the_results": {"notes": ["The remaining notes are on the crystal's structure and ground state.", "Another structure of this formula, a measured one (COD 1510427) in space group Fm-3m, lies 67 meV per atom below the crystal."]}, "run_times": {"this_property": ["Our DFT code, r²SCAN single point with Bader charges (4 atoms, 2,700 k-points): 19 s on 4 vCPUs (Intel Xeon)."]}}